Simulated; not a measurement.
{"material": "amorphous Ta₀.₉La₀.₁O₂.₄ on monolayer MoS₂", "family": "amorphous insulators on monolayer channels", "design": {"channel": "MoS2", "host": "Ta", "guest": "La", "share": 0.1, "nitrogen": 0}, "what": "one cell of amorphous Ta₀.₉La₀.₁O₂.₄", "formula": "La3Ta27O72", "method": "Quenched from the melt with the learned potential PET-MAD, which also gave the vibrations, and relaxed with its cell in r²SCAN (our DFT code). The gap with vibrations is from one snapshot, so its difference from the gap at rest is noisy. A gap is at Γ. It passes over one filled level for every 20 anions, and up to as many empty ones that are spread over fewer than ten atoms. The optical permittivity is from r²SCAN in VASP.", "check_against_measurements": {"summary": "This method failed its check, against 20 barriers for holes by photoemission on MoS₂ and WS₂ of one or more layers. A change of insulator was 1.31 eV off (root mean square), where 0.5 was allowed and predicting no change gives 1.28. The values were 1.0 eV off, and the worst, one each of TiO₂ and ZnO, 2.5 eV. Three changes of channel on silica were 0.95 eV off, against 0.57. Six conduction edges by internal photoemission were from 0.4 eV too low to 1.4 eV too high. These figures are from before hydrogen was tethered to the anions in the melt. The channel's gap, which the barrier for electrons subtracts, is unchecked, as are the density, the permittivity and the bonds.", "properties": {}}, "caveats": ["By our own rule, a cell is partly crystallised if its cations' strongest Bragg peak is over half a perfect crystal's. Glassy ones have 0.15 to 0.4 of it, and some lie between.", "The hybrid's gaps of these glasses can miss those of real films by about 2 eV either way. Silica's is 9.9 eV against a measured 8.9 (Afanas'ev and Stesmans, 2000)."], "quench_ps": 13.8, "partly_crystallised": false, "density_g_cm3": 6.946, "optical_permittivity_zz": 4.045, "gap_ev": {"r2scan": 4.137, "hse06": 5.232, "dielectric_dependent_pbe0": 5.974, "dielectric_dependent_pbe0_with_vibrations": 5.478}, "cations": {"La": {"anions_around": 7.0, "median_bond_angstrom": 2.552}, "Ta": {"anions_around": 6.037, "median_bond_angstrom": 1.99}}, "largest_force_left_ev_angstrom": 0.098, "structure_from_learned_potential": {"lattice_angstrom": [[11.74, 0.0, 0.0], [0.0, 11.74, 0.0], [0.0, 0.0, 11.74]], "sites_fractional": [["O", 0.9928, 0.2419, 0.7236], ["O", 0.173, 0.3118, 0.4448], ["O", 0.1155, 0.5117, 0.9148], ["O", 0.9598, 0.2213, 0.5129], ["Ta", 0.7088, 0.0712, 0.0625], ["O", 0.3264, 0.0836, 0.995], ["O", 0.1976, 0.3756, 0.7361], ["O", 0.8975, 0.0137, 0.5172], ["O", 0.65, 0.1685, 0.5754], ["Ta", 0.9914, 0.8485, 0.7588], ["La", 0.5878, 0.093, 0.7499], ["Ta", 0.7669, 0.891, 0.5395], ["O", 0.1524, 0.8157, 0.2967], ["O", 0.1931, 0.8518, 0.0505], ["Ta", 0.2624, 0.1679, 0.4776], ["O", 0.8588, 0.8274, 0.3823], ["O", 0.1369, 0.5667, 0.5493], ["Ta", 0.7084, 0.831, 0.8827], ["O", 0.4313, 0.3936, 0.8671], ["O", 0.6734, 0.9807, 0.4231], ["O", 0.7133, 0.4502, 0.1735], ["O", 0.7943, 0.971, 0.1512], ["O", 0.4659, 0.8527, 0.3914], ["O", 0.5336, 0.591, 0.3593], ["Ta", 0.7222, 0.5889, 0.0797], ["O", 0.1305, 0.1247, 0.877], ["Ta", 0.1941, 0.9787, 0.9462], ["Ta", 0.6064, 0.3413, 0.2082], ["O", 0.6514, 0.3052, 0.3596], ["O", 0.5309, 0.1087, 0.3362], ["O", 0.7089, 0.7486, 0.0163], ["O", 0.2419, 0.4772, 0.2925], ["O", 0.2366, 0.7732, 0.5819], ["O", 0.5782, 0.0006, 0.1301], ["Ta", 0.5214, 0.7389, 0.7473], ["Ta", 0.1044, 0.3829, 0.3052], ["O", 0.3951, 0.2216, 0.1319], ["La", 0.0515, 0.8556, 0.4648], ["Ta", 0.5419, 0.9542, 0.284], ["Ta", 0.9654, 0.1221, 0.3681], ["O", 0.0952, 0.0653, 0.4658], ["O", 0.3534, 0.4649, 0.515], ["Ta", 0.8098, 0.8219, 0.2325], ["O", 0.6991, 0.9415, 0.6698], ["O", 0.2674, 0.1473, 0.3143], ["Ta", 0.5164, 0.716, 0.4533], ["Ta", 0.3083, 0.0904, 0.1696], ["Ta", 0.3839, 0.501, 0.3644], ["Ta", 0.508, 0.5142, 0.9708], ["O", 0.8987, 0.8197, 0.6122], ["O", 0.3746, 0.1816, 0.8002], ["O", 0.0351, 0.233, 0.2792], ["O", 0.3001, 0.011, 0.5358], ["O", 0.7045, 0.9908, 0.9151], ["O", 0.8526, 0.134, 0.9955], ["O", 0.9563, 0.8091, 0.1451], ["O", 0.1553, 0.0435, 0.1224], ["O", 0.4368, 0.8677, 0.6645], ["O", 0.6609, 0.7642, 0.5073], ["O", 0.9425, 0.3304, 0.9209], ["O", 0.0009, 0.987, 0.2835], ["O", 0.0022, 0.4528, 0.3902], ["Ta", 0.0085, 0.1042, 0.6218], ["Ta", 0.2717, 0.4746, 0.868], ["O", 0.4819, 0.6296, 0.8507], ["Ta", 0.0907, 0.887, 0.1761], ["O", 0.3378, 0.5444, 0.9938], ["O", 0.6479, 0.8328, 0.2562], ["O", 0.3854, 0.9634, 0.2182], ["O", 0.789, 0.6656, 0.209], ["O", 0.5557, 0.163, 0.9438], ["O", 0.6767, 0.7212, 0.7554], ["O", 0.6745, 0.21, 0.1442], ["O", 0.0725, 0.7247, 0.752], ["O", 0.6677, 0.5188, 0.9376], ["O", 0.2935, 0.575, 0.7397], ["O", 0.9171, 0.0475, 0.75], ["O", 0.7457, 0.2131, 0.7949], ["O", 0.8802, 0.5506, 0.0232], ["O", 0.0595, 0.4154, 0.1444], ["Ta", 0.2215, 0.2239, 0.792], ["Ta", 0.9987, 0.4505, 0.0029], ["O", 0.4654, 0.3934, 0.2785], ["O", 0.2748, 0.9368, 0.8131], ["O", 0.8093, 0.1451, 0.3486], ["O", 0.8609, 0.8128, 0.8481], ["Ta", 0.2845, 0.9084, 0.6517], ["O", 0.52, 0.3659, 0.0538], ["Ta", 0.6628, 0.155, 0.4228], ["Ta", 0.8853, 0.1842, 0.8468], ["O", 0.2507, 0.3132, 0.9358], ["La", 0.054, 0.3903, 0.588], ["O", 0.0967, 0.9485, 0.6534], ["O", 0.1751, 0.1718, 0.6361], ["O", 0.5423, 0.8605, 0.852], ["O", 0.3936, 0.2224, 0.5197], ["Ta", 0.2807, 0.6078, 0.5794], ["O", 0.5553, 0.5943, 0.1033], ["O", 0.0544, 0.924, 0.8931], ["O", 0.469, 0.6622, 0.603], ["Ta", 0.4236, 0.2425, 0.9684], ["O", 0.3439, 0.6572, 0.4242]]}, "structure_after_r2scan": {"lattice_angstrom": [[10.765, 0.18, -0.053], [0.18, 12.128, 0.117], [-0.053, 0.117, 11.822]], "sites_fractional": [["O", 0.9964, 0.2453, 0.7218], ["O", 0.1972, 0.3011, 0.4484], ["O", 0.1178, 0.5194, 0.9132], ["O", 0.953, 0.2248, 0.5048], ["Ta", 0.6662, 0.0614, 0.0527], ["O", 0.3174, 0.1219, 0.0032], ["O", 0.1857, 0.3914, 0.7256], ["O", 0.8924, 0.0224, 0.5114], ["O", 0.681, 0.188, 0.5621], ["Ta", 0.9802, 0.883, 0.7771], ["La", 0.5746, 0.1334, 0.7177], ["Ta", 0.7544, 0.9065, 0.5419], ["O", 0.1528, 0.8112, 0.2979], ["O", 0.1939, 0.8715, 0.0452], ["Ta", 0.2755, 0.1467, 0.4821], ["O", 0.8557, 0.8356, 0.3769], ["O", 0.127, 0.5717, 0.5465], ["Ta", 0.7028, 0.7905, 0.9139], ["O", 0.433, 0.393, 0.8534], ["O", 0.6514, 0.9866, 0.4169], ["O", 0.721, 0.4223, 0.1825], ["O", 0.7094, 0.9532, 0.1773], ["O", 0.4513, 0.8675, 0.3997], ["O", 0.5543, 0.5914, 0.3546], ["Ta", 0.7429, 0.5669, 0.1136], ["O", 0.1018, 0.1502, 0.8886], ["Ta", 0.186, 0.0081, 0.96], ["Ta", 0.5865, 0.3278, 0.1909], ["O", 0.602, 0.2922, 0.3485], ["O", 0.502, 0.0971, 0.2995], ["O", 0.7409, 0.7376, 0.0622], ["O", 0.2304, 0.4905, 0.3013], ["O", 0.2345, 0.7785, 0.5744], ["O", 0.5029, 0.0191, 0.1098], ["Ta", 0.5316, 0.694, 0.7383], ["Ta", 0.1234, 0.3667, 0.3074], ["O", 0.4233, 0.24, 0.1292], ["La", 0.0589, 0.8674, 0.4639], ["Ta", 0.5332, 0.9434, 0.2732], ["Ta", 0.9521, 0.1275, 0.3646], ["O", 0.1084, 0.0717, 0.4676], ["O", 0.3708, 0.4788, 0.5048], ["Ta", 0.8, 0.8016, 0.233], ["O", 0.6624, 0.9692, 0.6519], ["O", 0.2756, 0.1476, 0.3199], ["Ta", 0.5289, 0.7287, 0.4272], ["Ta", 0.3407, 0.0957, 0.1751], ["Ta", 0.3944, 0.5166, 0.3544], ["Ta", 0.5446, 0.5175, 0.9424], ["O", 0.8962, 0.8428, 0.629], ["O", 0.3632, 0.2009, 0.7971], ["O", 0.0262, 0.2326, 0.2771], ["O", 0.3136, 0.0016, 0.5795], ["O", 0.659, 0.9358, 0.9342], ["O", 0.823, 0.0995, 0.9798], ["O", 0.9457, 0.8403, 0.1462], ["O", 0.1651, 0.0537, 0.1307], ["O", 0.4127, 0.8175, 0.7372], ["O", 0.6708, 0.7743, 0.5088], ["O", 0.9441, 0.3162, 0.9388], ["O", 0.0078, 0.9967, 0.2893], ["O", 0.9985, 0.4349, 0.3783], ["Ta", 0.0048, 0.1131, 0.6169], ["Ta", 0.2782, 0.4875, 0.8472], ["O", 0.5612, 0.5447, 0.7784], ["Ta", 0.1003, 0.8998, 0.1824], ["O", 0.3668, 0.5682, 0.9517], ["O", 0.62, 0.7935, 0.2819], ["O", 0.3545, 0.9462, 0.2275], ["O", 0.8113, 0.6471, 0.2423], ["O", 0.5577, 0.1556, 0.9341], ["O", 0.6828, 0.7562, 0.744], ["O", 0.6675, 0.1902, 0.1374], ["O", 0.1284, 0.8046, 0.7715], ["O", 0.723, 0.5368, 0.9511], ["O", 0.3091, 0.5872, 0.7223], ["O", 0.9043, 0.0556, 0.745], ["O", 0.7456, 0.2318, 0.7969], ["O", 0.9199, 0.5167, 0.0757], ["O", 0.1232, 0.3739, 0.1391], ["Ta", 0.1928, 0.2438, 0.7886], ["Ta", 0.0342, 0.4239, 0.0134], ["O", 0.4543, 0.4227, 0.2387], ["O", 0.2772, 0.9784, 0.8289], ["O", 0.7839, 0.1473, 0.3412], ["O", 0.8724, 0.7968, 0.8644], ["Ta", 0.2675, 0.8949, 0.6888], ["O", 0.547, 0.369, 0.0215], ["Ta", 0.6229, 0.1539, 0.4221], ["Ta", 0.8893, 0.1838, 0.8596], ["O", 0.2362, 0.331, 0.9293], ["La", 0.035, 0.3976, 0.5714], ["O", 0.0918, 0.9703, 0.6558], ["O", 0.1842, 0.1805, 0.6326], ["O", 0.548, 0.7085, 0.9085], ["O", 0.4459, 0.1647, 0.5087], ["Ta", 0.2827, 0.6215, 0.5621], ["O", 0.568, 0.5771, 0.0965], ["O", 0.0281, 0.9625, 0.9099], ["O", 0.4797, 0.6722, 0.5798], ["Ta", 0.4222, 0.2562, 0.9599], ["O", 0.3423, 0.6669, 0.4035]]}, "run_times": ["r²SCAN and HSE06 on the channel in our DFT code, 2 runs (3 to 12 atoms): 8 to 30 s each on 16 vCPUs (AMD EPYC, Intel Xeon).", "melt, quench and vibrations of the glass with PET-MAD, 6 runs (102 atoms): 1,970 to 2,643 s each on 4 vCPUs (AMD EPYC).", "r²SCAN relaxation of the glass in our DFT code, 6 runs (102 atoms): 142 to 890 s each on 16 vCPUs (AMD EPYC, Intel Xeon).", "levels of the glass in our DFT code, once with HSE06 and twice with dielectric-dependent PBE0, 6 runs (102 atoms): 246 to 553 s each on 16 vCPUs (AMD EPYC).", "melt and quench of the film with PET-MAD, 16 runs (114 atoms): 677 to 2,527 s each on 4 vCPUs (AMD EPYC, Intel Xeon).", "relaxation of the sheet on the film with PET-MAD and D3, 16 runs (150 atoms): 354 to 750 s each on 4 vCPUs (AMD EPYC).", "r²SCAN+rVV10 relaxation of the stack in our DFT code, 16 runs (150 atoms): 63 to 152 s each on 16 vCPUs (AMD EPYC, Intel Xeon)."]}